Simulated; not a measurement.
{"formula": "PbZrO3", "space_group": "R-3c", "property": "point defect", "of": {"defect": "Zr vacancy"}, "method": {"name": "r²SCAN supercell at one k-point, searched from several starting structures in PBEsol, corrected for its size, and set against HSE06's band edges", "program": "VASP 6.6.1, with our DFT code for the band edges and the permittivity, and pydefect 0.10.1 for the correction"}, "notes": ["Charges from +4 to −4 were calculated, in a supercell of 60 atoms whose images lie 10.1 Å apart. There, at one mean-value k-point, away from Γ, VASP relaxed 45 defect structures with PBEsol, and then, with r²SCAN, the best at each charge that the defect held. A relaxation stops, often at its first step in the second functional, once it is predicted to gain under 4 meV more in the first or 8 meV in the second, and that gain is counted. One that runs out of steps may have up to 50 meV left. The size correction (after Kumagai and Oba) uses a static permittivity taken as over 200. In our DFT code's perturbation theory with r²SCAN a polar vibration is imaginary, at 80i cm⁻¹, so the crystal has no static permittivity of its own, and that vibration is taken as real and very soft.", "The band edges are HSE06's, by our DFT code, 3.8 eV apart. Aligned by the mean electrostatic potential, HSE06's valence-band top lies 0.45 eV below r²SCAN's, and its conduction-band bottom 0.13 eV above r²SCAN's, whose gap is 3.20 eV with the supercell's settings. These values leave out spin–orbit coupling, which narrows the ground state's gap by 0.37 eV. Unless it is said below, a deep level stays put while those edges move, so its depth changes by that edge's shift.", "Only the nearest neighbours are listed, so longer bonds may be left out.", "The remaining notes are on the crystal's structure and ground state.", "The gap in r²SCAN is typically 20 to 30% too narrow, by our tests.", "With spin–orbit coupling a gap in r²SCAN is usually too narrow, so it needn't be nearer the real one than the gap without."], "caution": "Some of these results are doubtful; see the notes after them.", "values": {"stable_charges": null, "transition_levels": null, "formation_energy_with_fermi_level_at_valence_band_top_eV": null, "formation_energy_with_fermi_level_in_mid_gap_eV": null}, "structure": {"cell": {"a": 5.864, "c": 14.259}, "sites": [["Pb", "6a", 0, 0, 0.25], ["Zr", "6b", 0, 0, 0], ["O", "18e", 0.4346, 0, 0.25]], "relaxed_in": "r²SCAN", "starting_structure": "a calculated one from the Open Quantum Materials Database"}, "ground_state": {"method": "r²SCAN", "program": "our DFT code", "energy_above_hull_meV_per_atom": 50, "magnetic_order": "none"}, "notes_on_the_results": {"notes": ["By its imaginary polar vibration the perfect crystal would distort at 0 K, and these numbers are for the undistorted form.", "The defect's levels aren't settled, since the perfect crystal itself gains by the distortion that the defect sets off.", "What follows is what came out all the same, and none of it is settled. Started from the distortion around one of the defect's states, the perfect supercell falls by 0.83 eV in PBEsol, and each state's energy may hold a gain of that kind. As the Fermi level rises through the gap, the defect's charge goes from +4 to 0, then −4. (+4/0) lies 0.42 eV above the valence-band top and 3.36 eV below the conduction-band bottom. It takes more than one electron at once (negative U), and there the charge +3 lies 0.20 eV higher, +2 lies 0.43 eV higher and +1 lies 0.53 eV higher. (0/−4) lies 0.80 eV above the valence-band top and 2.99 eV below the conduction-band bottom. It takes more than one electron at once (negative U), and there the charge −1 lies 0.25 eV higher, −2 lies 0.01 eV higher and −3 lies 0.25 eV higher.", "At a charge of −4, its 6 nearest O (at first 2.10 Å away) move about 0.15 Å outwards. At a charge of 0, one Pb atom nearby moves 1.2 Å towards the site, and then has 5 O at 2.13 to 2.33 Å, while one other Pb atom moves 1.1 Å towards the site. At a charge of +4, one O atom nearby moves 1.8 Å, and then has 2 O at 1.42 Å, while one other O atom moves 1.0 Å towards the site.", "At a charge of −2 it can rearrange, but the best such structure that was found misses being stable by 0.01 eV where it comes nearest: one Pb atom nearby moves 1.1 Å towards the site, and then has 5 O at 2.34 to 2.78 Å, while one other Pb atom moves 1.1 Å towards the site.", "Formation energy, not settled: −0.27 eV with the Fermi level in mid-gap (2.42 eV at the valence-band top and −7.84 eV at the conduction-band bottom), under the conditions of growth that favour the defect most, with a chemical potential, counted from the element at 0 K, of −9.03 eV for Zr, in equilibrium with O₂ gas at 1000 K and 1 bar and solid ZrO₂ from the Materials Project. Under the conditions that favour it least, it costs 2.79 eV more. Where the energy is below zero, the defect would form until it had moved the Fermi level. These energies put the crystal 50 meV per atom above its competing phases of other formulas, so it is taken as level with them, which narrows the chemical potentials' range or fixes them.", "At a charge of 0 the defect can capture an electron from the conduction-band bottom, which frees 2.73 eV. Its luminescence isn't settled, since its levels aren't, so these numbers are only for information. The atoms then move, by 3.9 amu^½ Å in mass-weighted distance, and give 1.03 eV to phonons, so the emission peaks at 1.70 eV. Of that relaxation, 0.30 eV is the correction for the cell's size, mostly for the ions' polarisation beyond it. The motion and its forces are only those within the cell. By the forces that set off that motion, the phonons' mean energy is 37 meV, and so the Huang–Rhys factor is 28. That makes the band 0.46 eV wide at half its height in the cold, and 0.59 eV at 300 K. The two states' parabolas cross 0.70 eV up, which is the classical barrier to capture without light. Any error in HSE06's gap passes into these energies. This capture is at the level (0/−1), 1.05 eV above the valence-band top and 2.73 eV below the conduction-band bottom. That isn't among the levels above, since the state at a charge of −1 misses being stable by 0.25 eV where it comes nearest. In that state, with one unpaired electron and 75% of the atoms' spin on one Pb and four O, one Pb atom nearby moves 1.2 Å towards the site, and then has 5 O at 2.12 to 2.34 Å, while one other Pb atom moves 1.1 Å towards the site.", "At a charge of +2, +1 and 0 at least one starting structure didn't settle, or rearranged the whole cell, and is left out. At a charge of −2 or above, the vacancy's holes can bond the anions around it in many ways. So further starting structures brought those anions together, or moved one towards the empty site. The most promising new structures, if any, were also relaxed in r²SCAN, and count where it finds them clearly lower. A still lower one isn't ruled out. Not every starting structure settled in the search for a distortion that traps a hole at a charge of −4, so a lower state at a charge of −3 may have been missed.", "These further numbers aren't settled. At a charge of −3 the search for a trapped hole found one that is bound by 0.65 eV, but without the hole that structure relaxes in PBEsol to 0.10 eV below the counted one at −4. The distortion that traps the hole costs 0.97 eV, so that its light would peak at 2.16 eV.", "The remaining notes are on the crystal's structure and ground state.", "Another structure of this formula, a measured one (COD 2003071) in space group Pbam, lies 16 meV per atom below the crystal."], "on_the_method": {"known_error": "This sort of defect wasn't checked systematically, but donors' levels deeper than 0.1 eV were 0.4 eV from measured ones on average, and anion vacancies' 0.6 eV; formation energies were 0.5 eV off for Schottky and Frenkel pairs, nearly all in halides, and a like calculation of neutral oxygen vacancies was 0.8 eV off."}}, "run_times": {"this_property": ["Our DFT code, r²SCAN single point (10 atoms, 4×4×4 k-mesh): 6 s on 4 vCPUs (AMD EPYC).", "Our DFT code, HSE06 single point with band energies (10 atoms, 50 k-points, bands at 1 k-point): 18 s on 16 vCPUs (AMD EPYC).", "Our DFT code, r²SCAN single point with band energies (10 atoms, 5×5×5 k-mesh, bands at 4 k-points): 6 s on 4 vCPUs (AMD EPYC).", "Our DFT code, r²SCAN DFPT Γ-point phonons, permittivity and Born charges with their ground state (10 atoms, 4×4×4 k-mesh, further k-points of its own for the field's response): 18 s on 16 vCPUs (AMD EPYC).", "pydefect, finite-size charge corrections, 54 runs: 2 to 4 s each on 4 vCPUs (Intel Xeon), summing to 1.9 min.", "Its runs, timed or not, include those on the perfect crystal, and any on an element, but not those behind its hull of competing phases."]}}